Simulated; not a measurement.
{"series": "Guests in C49 TiSi₂, on the Si site", "what_changes": "the guest", "about": "These values are gathered from the members' own records, and the series may have further members that aren't given here. A pair of members is compared in the methods that have both. The methods disagree on it if two put it in opposite orders, each by more than any stated margin, and it's otherwise too close to tell if one is within that margin. Signs are counted likewise. A percentage is null where the mean size is within the margin. Agreement between methods doesn't show that they're right.", "quantities": [{"quantity": "the solution energy from the guest's element, with the replaced atom going to its own pure element, in eV", "methods_and_checks": ["Calculated in the DFT code at 0 K, at r²SCAN's structures, which began from a learned potential's search. The other methods are single points. These solution energies haven't been checked against measurements."], "members": [{"member": "Li", "r²SCAN": 0.03, "PBEsol": 0.37, "RPBE": 0.08, "optB86b-vdW": 0.16}, {"member": "Be", "r²SCAN": -0.13, "PBEsol": 0.14, "RPBE": -0.09, "optB86b-vdW": -0.01}, {"member": "Mg", "r²SCAN": 0.73, "PBEsol": 0.99, "RPBE": 0.73, "optB86b-vdW": 0.74}, {"member": "Al", "r²SCAN": -0.12, "PBEsol": 0.11, "RPBE": -0.09, "optB86b-vdW": -0.06}, {"member": "K", "r²SCAN": 5.47, "PBEsol": 5.5, "RPBE": 5.46, "optB86b-vdW": 5.06}, {"member": "Ca", "r²SCAN": 2.68, "PBEsol": 2.75, "RPBE": 2.66, "optB86b-vdW": 2.39}, {"member": "Sc", "r²SCAN": 0.63, "PBEsol": 0.82, "RPBE": 0.66, "optB86b-vdW": 0.57}, {"member": "V", "r²SCAN": 0.47, "PBEsol": 0.84, "RPBE": 0.54, "optB86b-vdW": 0.64}, {"member": "Cr", "r²SCAN": 0.92, "PBEsol": 1.48, "RPBE": 1.01, "optB86b-vdW": 1.28}, {"member": "Mn", "r²SCAN": 0.32, "PBEsol": 0.87, "RPBE": 0.45, "optB86b-vdW": 0.68}, {"member": "Fe", "r²SCAN": 0.46, "PBEsol": 0.81, "RPBE": 0.46, "optB86b-vdW": 0.63}, {"member": "Co", "r²SCAN": 0.03, "PBEsol": -0.13, "RPBE": -0.23, "optB86b-vdW": -0.19}, {"member": "Ni", "r²SCAN": -0.57, "PBEsol": -0.48, "RPBE": -0.62, "optB86b-vdW": -0.57}, {"member": "Zn", "r²SCAN": 0.04, "PBEsol": 0.25, "RPBE": 0.12, "optB86b-vdW": 0.12}, {"member": "Ga", "r²SCAN": -0.03, "PBEsol": 0.14, "RPBE": 0.07, "optB86b-vdW": 0.05}, {"member": "Ge", "r²SCAN": 0.32, "PBEsol": 0.33, "RPBE": 0.35, "optB86b-vdW": 0.26}, {"member": "Y", "r²SCAN": 2.22, "PBEsol": 2.25, "RPBE": 2.06, "optB86b-vdW": 1.96}, {"member": "Zr", "r²SCAN": 0.98, "PBEsol": 1.16, "RPBE": 0.91, "optB86b-vdW": 0.94}, {"member": "Nb", "r²SCAN": 0.95, "PBEsol": 1.23, "RPBE": 0.93, "optB86b-vdW": 1.03}, {"member": "Mo", "r²SCAN": 1.3, "PBEsol": 1.55, "RPBE": 1.24, "optB86b-vdW": 1.35}, {"member": "Ru", "r²SCAN": -0.02, "PBEsol": 0.21, "RPBE": -0.07, "optB86b-vdW": 0.1}, {"member": "Rh", "r²SCAN": -0.82, "PBEsol": -0.61, "RPBE": -0.83, "optB86b-vdW": -0.69}, {"member": "Pd", "r²SCAN": -0.66, "PBEsol": -0.54, "RPBE": -0.68, "optB86b-vdW": -0.62}, {"member": "Ag", "r²SCAN": 0.85, "PBEsol": 0.9, "RPBE": 0.81, "optB86b-vdW": 0.79}, {"member": "Cd", "r²SCAN": 1.24, "PBEsol": 1.37, "RPBE": 1.31, "optB86b-vdW": 1.22}, {"member": "In", "r²SCAN": 1.22, "PBEsol": 1.44, "RPBE": 1.39, "optB86b-vdW": 1.31}, {"member": "Sn", "r²SCAN": 1.28, "PBEsol": 1.45, "RPBE": 1.34, "optB86b-vdW": 1.33}, {"member": "Sb", "r²SCAN": 1.65, "PBEsol": 1.7, "RPBE": 1.63, "optB86b-vdW": 1.61}, {"member": "La", "r²SCAN": 4.0, "PBEsol": 3.86, "RPBE": 3.61, "optB86b-vdW": 3.59}, {"member": "Hf", "r²SCAN": 0.96, "PBEsol": 1.18, "RPBE": 0.97, "optB86b-vdW": 0.97}, {"member": "Ta", "r²SCAN": 1.13, "PBEsol": 1.41, "RPBE": 1.13, "optB86b-vdW": 1.22}, {"member": "W", "r²SCAN": 1.77, "PBEsol": 1.99, "RPBE": 1.7, "optB86b-vdW": 1.8}, {"member": "Re", "r²SCAN": 1.27, "PBEsol": 1.48, "RPBE": 1.18, "optB86b-vdW": 1.34}, {"member": "Os", "r²SCAN": 0.51, "PBEsol": 0.76, "RPBE": 0.45, "optB86b-vdW": 0.62}, {"member": "Ir", "r²SCAN": -0.6, "PBEsol": -0.33, "RPBE": -0.6, "optB86b-vdW": -0.44}, {"member": "Pt", "r²SCAN": -1.01, "PBEsol": -0.76, "RPBE": -0.98, "optB86b-vdW": -0.88}, {"member": "Au", "r²SCAN": 0.21, "PBEsol": 0.32, "RPBE": 0.18, "optB86b-vdW": 0.21}, {"member": "Bi", "r²SCAN": 3.01, "PBEsol": 3.01, "RPBE": 2.93, "optB86b-vdW": 2.86}], "agreement": {"margin": 0.05, "all methods": {"on_each_member's_sign": {"agree": 31, "disagree": 3, "too_close_to_tell": 4}, "on_each_pair's_order": {"agree": 643, "disagree": 17, "too_close_to_tell": 43}}, "PBEsol against r²SCAN": {"on_each_member's_sign": {"agree": 31, "disagree": 2, "too_close_to_tell": 5}, "on_each_pair's_order": {"agree": 652, "disagree": 9, "too_close_to_tell": 42}, "mean_difference": 0.188, "mean_absolute_difference_as_percent_of_the_mean_size": 19.0, "mean_absolute_difference_in_changes_between_members_as_percent_of_their_mean_size": 12.0}, "RPBE against r²SCAN": {"on_each_member's_sign": {"agree": 33, "disagree": 0, "too_close_to_tell": 5}, "on_each_pair's_order": {"agree": 665, "disagree": 6, "too_close_to_tell": 32}, "mean_difference": -0.0137, "mean_absolute_difference_as_percent_of_the_mean_size": 6.2, "mean_absolute_difference_in_changes_between_members_as_percent_of_their_mean_size": 7.5}, "optB86b-vdW against r²SCAN": {"on_each_member's_sign": {"agree": 32, "disagree": 0, "too_close_to_tell": 6}, "on_each_pair's_order": {"agree": 656, "disagree": 10, "too_close_to_tell": 37}, "mean_difference": 0.0179, "mean_absolute_difference_as_percent_of_the_mean_size": 11.6, "mean_absolute_difference_in_changes_between_members_as_percent_of_their_mean_size": 13.1}}}, {"quantity": "the migration barrier of the guest and a vacancy as a pair, along the easiest direction, in eV", "methods_and_checks": ["Calculated in the DFT code at 0 K, at r²SCAN's structures, which began from a learned potential's search. The other methods are single points. In compounds, activation energies were on average 51% off the measured ones, and 9 of 10 were too high. That misses our mark for the values."], "members": [{"member": "Li", "r²SCAN": 0.81, "PBEsol": 0.62, "RPBE": 0.69, "optB86b-vdW": 0.61}, {"member": "Be", "r²SCAN": 1.2, "PBEsol": 0.96, "RPBE": 1.06, "optB86b-vdW": 0.96}, {"member": "Mg", "r²SCAN": 0.71, "PBEsol": 0.65, "RPBE": 0.63, "optB86b-vdW": 0.62}, {"member": "Al", "r²SCAN": 0.85, "PBEsol": 0.61, "RPBE": 0.7, "optB86b-vdW": 0.62}, {"member": "Si (the host's own)", "r²SCAN": 0.95, "PBEsol": 0.71, "RPBE": 0.79, "optB86b-vdW": 0.71}, {"member": "K", "r²SCAN": 2.09, "PBEsol": 2.02, "RPBE": 1.91, "optB86b-vdW": 1.91}, {"member": "Ca", "r²SCAN": 1.89, "PBEsol": 1.84, "RPBE": 1.74, "optB86b-vdW": 1.76}, {"member": "Co", "r²SCAN": 1.01, "PBEsol": 1.26, "RPBE": 1.14, "optB86b-vdW": 1.16}, {"member": "Ni", "r²SCAN": 1.4, "PBEsol": 1.36, "RPBE": 1.27, "optB86b-vdW": 1.25}, {"member": "Zn", "r²SCAN": 0.9, "PBEsol": 0.68, "RPBE": 0.73, "optB86b-vdW": 0.67}, {"member": "Ga", "r²SCAN": 0.87, "PBEsol": 0.64, "RPBE": 0.7, "optB86b-vdW": 0.63}, {"member": "Ge", "r²SCAN": 1.12, "PBEsol": 0.88, "RPBE": 0.93, "optB86b-vdW": 0.86}, {"member": "Rh", "r²SCAN": 1.18, "PBEsol": 1.16, "RPBE": 1.12, "optB86b-vdW": 1.06}, {"member": "Pd", "r²SCAN": 1.17, "PBEsol": 1.14, "RPBE": 1.07, "optB86b-vdW": 1.04}, {"member": "Ag", "r²SCAN": 0.84, "PBEsol": 0.72, "RPBE": 0.69, "optB86b-vdW": 0.65}, {"member": "Cd", "r²SCAN": 0.73, "PBEsol": 0.63, "RPBE": 0.65, "optB86b-vdW": 0.62}, {"member": "In", "r²SCAN": 0.81, "PBEsol": 0.73, "RPBE": 0.73, "optB86b-vdW": 0.71}, {"member": "Sn", "r²SCAN": 0.88, "PBEsol": 0.81, "RPBE": 0.79, "optB86b-vdW": 0.79}, {"member": "Sb", "r²SCAN": 1.27, "PBEsol": 1.1, "RPBE": 1.1, "optB86b-vdW": 1.07}, {"member": "La", "r²SCAN": 2.38, "PBEsol": 2.52, "RPBE": 2.28, "optB86b-vdW": 2.41}, {"member": "Ir", "r²SCAN": 1.29, "PBEsol": 1.25, "RPBE": 1.24, "optB86b-vdW": 1.16}, {"member": "Pt", "r²SCAN": 1.37, "PBEsol": 1.33, "RPBE": 1.27, "optB86b-vdW": 1.23}, {"member": "Au", "r²SCAN": 1.07, "PBEsol": 1.0, "RPBE": 0.93, "optB86b-vdW": 0.91}, {"member": "Bi", "r²SCAN": 1.37, "PBEsol": 1.22, "RPBE": 1.19, "optB86b-vdW": 1.17}], "agreement": {"margin": 0.05, "all methods": {"on_each_member's_sign": {"agree": 24, "disagree": 0}, "on_each_pair's_order": {"agree": 218, "disagree": 9, "too_close_to_tell": 49}}, "PBEsol against r²SCAN": {"on_each_member's_sign": {"agree": 24, "disagree": 0}, "on_each_pair's_order": {"agree": 224, "disagree": 9, "too_close_to_tell": 43}, "mean_difference": -0.0967, "mean_absolute_difference_as_percent_of_the_mean_size": 11.0, "mean_absolute_difference_in_changes_between_members_as_percent_of_their_mean_size": 28.9}, "RPBE against r²SCAN": {"on_each_member's_sign": {"agree": 24, "disagree": 0}, "on_each_pair's_order": {"agree": 228, "disagree": 4, "too_close_to_tell": 44}, "mean_difference": -0.117, "mean_absolute_difference_as_percent_of_the_mean_size": 10.9, "mean_absolute_difference_in_changes_between_members_as_percent_of_their_mean_size": 14.7}, "optB86b-vdW against r²SCAN": {"on_each_member's_sign": {"agree": 24, "disagree": 0}, "on_each_pair's_order": {"agree": 223, "disagree": 8, "too_close_to_tell": 45}, "mean_difference": -0.149, "mean_absolute_difference_as_percent_of_the_mean_size": 14.0, "mean_absolute_difference_in_changes_between_members_as_percent_of_their_mean_size": 21.3}}}, {"quantity": "the activation energy at a fixed concentration of vacancies, in eV", "methods_and_checks": ["Calculated in the DFT code at 0 K, at r²SCAN's structures, which began from a learned potential's search. The other methods are single points. In compounds, activation energies were on average 51% off the measured ones, and 9 of 10 were too high. That misses our mark for the values."], "members": [{"member": "Li", "r²SCAN": 1.12, "PBEsol": 0.81, "RPBE": 0.9, "optB86b-vdW": 0.79}, {"member": "Be", "r²SCAN": 1.43, "PBEsol": 1.17, "RPBE": 1.25, "optB86b-vdW": 1.15}, {"member": "Mg", "r²SCAN": 0.8, "PBEsol": 0.58, "RPBE": 0.65, "optB86b-vdW": 0.57}, {"member": "Al", "r²SCAN": 0.92, "PBEsol": 0.68, "RPBE": 0.76, "optB86b-vdW": 0.68}, {"member": "K", "r²SCAN": 0.39, "PBEsol": 0.34, "RPBE": 0.34, "optB86b-vdW": 0.26}, {"member": "Ca", "r²SCAN": 0.49, "PBEsol": 0.41, "RPBE": 0.39, "optB86b-vdW": 0.34}, {"member": "Co", "r²SCAN": 1.19, "PBEsol": 1.44, "RPBE": 1.31, "optB86b-vdW": 1.33}, {"member": "Ni", "r²SCAN": 1.65, "PBEsol": 1.58, "RPBE": 1.47, "optB86b-vdW": 1.46}, {"member": "Zn", "r²SCAN": 1.05, "PBEsol": 0.82, "RPBE": 0.86, "optB86b-vdW": 0.79}, {"member": "Ga", "r²SCAN": 0.94, "PBEsol": 0.71, "RPBE": 0.76, "optB86b-vdW": 0.69}, {"member": "Ge", "r²SCAN": 0.86, "PBEsol": 0.65, "RPBE": 0.7, "optB86b-vdW": 0.64}, {"member": "Rh", "r²SCAN": 1.39, "PBEsol": 1.34, "RPBE": 1.3, "optB86b-vdW": 1.23}, {"member": "Pd", "r²SCAN": 1.41, "PBEsol": 1.34, "RPBE": 1.26, "optB86b-vdW": 1.24}, {"member": "Ag", "r²SCAN": 1.04, "PBEsol": 0.9, "RPBE": 0.85, "optB86b-vdW": 0.81}, {"member": "Cd", "r²SCAN": 0.86, "PBEsol": 0.64, "RPBE": 0.69, "optB86b-vdW": 0.62}, {"member": "In", "r²SCAN": 0.72, "PBEsol": 0.51, "RPBE": 0.57, "optB86b-vdW": 0.5}, {"member": "Sn", "r²SCAN": 0.62, "PBEsol": 0.41, "RPBE": 0.48, "optB86b-vdW": 0.4}, {"member": "Sb", "r²SCAN": 0.5, "PBEsol": 0.3, "RPBE": 0.39, "optB86b-vdW": 0.3}, {"member": "La", "r²SCAN": -0.24, "PBEsol": 0.04, "RPBE": -0.09, "optB86b-vdW": -0.09}, {"member": "Ir", "r²SCAN": 1.45, "PBEsol": 1.38, "RPBE": 1.38, "optB86b-vdW": 1.28}, {"member": "Pt", "r²SCAN": 1.59, "PBEsol": 1.51, "RPBE": 1.46, "optB86b-vdW": 1.41}, {"member": "Au", "r²SCAN": 1.26, "PBEsol": 1.17, "RPBE": 1.08, "optB86b-vdW": 1.07}, {"member": "Bi", "r²SCAN": 0.36, "PBEsol": 0.18, "RPBE": 0.26, "optB86b-vdW": 0.18}], "agreement": {"margin": 0.05, "all methods": {"on_each_member's_sign": {"agree": 22, "disagree": 0, "too_close_to_tell": 1}, "on_each_pair's_order": {"agree": 225, "disagree": 6, "too_close_to_tell": 22}}, "PBEsol against r²SCAN": {"on_each_member's_sign": {"agree": 22, "disagree": 0, "too_close_to_tell": 1}, "on_each_pair's_order": {"agree": 230, "disagree": 6, "too_close_to_tell": 17}, "mean_difference": -0.126, "mean_absolute_difference_as_percent_of_the_mean_size": 17.7, "mean_absolute_difference_in_changes_between_members_as_percent_of_their_mean_size": 28.1}, "RPBE against r²SCAN": {"on_each_member's_sign": {"agree": 23, "disagree": 0}, "on_each_pair's_order": {"agree": 232, "disagree": 2, "too_close_to_tell": 19}, "mean_difference": -0.121, "mean_absolute_difference_as_percent_of_the_mean_size": 14.9, "mean_absolute_difference_in_changes_between_members_as_percent_of_their_mean_size": 16.8}, "optB86b-vdW against r²SCAN": {"on_each_member's_sign": {"agree": 23, "disagree": 0}, "on_each_pair's_order": {"agree": 230, "disagree": 4, "too_close_to_tell": 19}, "mean_difference": -0.18, "mean_absolute_difference_as_percent_of_the_mean_size": 21.2, "mean_absolute_difference_in_changes_between_members_as_percent_of_their_mean_size": 19.7}}}, {"quantity": "the binding energy of the lowest pair of the guest and a vacancy, positive where they attract, in eV", "methods_and_checks": ["Calculated in the DFT code at 0 K, at r²SCAN's structures, which began from a learned potential's search. The other methods are single points. In compounds, activation energies were on average 51% off the measured ones, and 9 of 10 were too high. That misses our mark for the values."], "members": [{"member": "Li", "r²SCAN": -0.31, "PBEsol": -0.19, "RPBE": -0.21, "optB86b-vdW": -0.18}, {"member": "Be", "r²SCAN": -0.23, "PBEsol": -0.21, "RPBE": -0.19, "optB86b-vdW": -0.19}, {"member": "Mg", "r²SCAN": -0.09, "PBEsol": 0.07, "RPBE": -0.02, "optB86b-vdW": 0.05}, {"member": "Al", "r²SCAN": -0.07, "PBEsol": -0.07, "RPBE": -0.06, "optB86b-vdW": -0.06}, {"member": "K", "r²SCAN": 1.71, "PBEsol": 1.67, "RPBE": 1.57, "optB86b-vdW": 1.65}, {"member": "Ca", "r²SCAN": 1.4, "PBEsol": 1.43, "RPBE": 1.36, "optB86b-vdW": 1.42}, {"member": "Co", "r²SCAN": -0.18, "PBEsol": -0.18, "RPBE": -0.17, "optB86b-vdW": -0.17}, {"member": "Ni", "r²SCAN": -0.25, "PBEsol": -0.22, "RPBE": -0.21, "optB86b-vdW": -0.21}, {"member": "Zn", "r²SCAN": -0.15, "PBEsol": -0.14, "RPBE": -0.12, "optB86b-vdW": -0.12}, {"member": "Ga", "r²SCAN": -0.07, "PBEsol": -0.07, "RPBE": -0.06, "optB86b-vdW": -0.06}, {"member": "Ge", "r²SCAN": 0.25, "PBEsol": 0.24, "RPBE": 0.23, "optB86b-vdW": 0.22}, {"member": "Rh", "r²SCAN": -0.21, "PBEsol": -0.18, "RPBE": -0.18, "optB86b-vdW": -0.18}, {"member": "Pd", "r²SCAN": -0.24, "PBEsol": -0.21, "RPBE": -0.19, "optB86b-vdW": -0.2}, {"member": "Ag", "r²SCAN": -0.2, "PBEsol": -0.18, "RPBE": -0.16, "optB86b-vdW": -0.16}, {"member": "Cd", "r²SCAN": -0.12, "PBEsol": -0.01, "RPBE": -0.04, "optB86b-vdW": 0.0}, {"member": "In", "r²SCAN": 0.09, "PBEsol": 0.22, "RPBE": 0.16, "optB86b-vdW": 0.21}, {"member": "Sn", "r²SCAN": 0.26, "PBEsol": 0.4, "RPBE": 0.31, "optB86b-vdW": 0.38}, {"member": "Sb", "r²SCAN": 0.77, "PBEsol": 0.8, "RPBE": 0.71, "optB86b-vdW": 0.77}, {"member": "La", "r²SCAN": 2.62, "PBEsol": 2.48, "RPBE": 2.37, "optB86b-vdW": 2.49}, {"member": "Ir", "r²SCAN": -0.15, "PBEsol": -0.13, "RPBE": -0.14, "optB86b-vdW": -0.13}, {"member": "Pt", "r²SCAN": -0.22, "PBEsol": -0.19, "RPBE": -0.18, "optB86b-vdW": -0.18}, {"member": "Au", "r²SCAN": -0.19, "PBEsol": -0.17, "RPBE": -0.15, "optB86b-vdW": -0.16}, {"member": "Bi", "r²SCAN": 1.01, "PBEsol": 1.05, "RPBE": 0.93, "optB86b-vdW": 1.0}], "agreement": {"margin": 0.05, "all methods": {"on_each_member's_sign": {"agree": 21, "disagree": 1, "too_close_to_tell": 1}, "on_each_pair's_order": {"agree": 192, "disagree": 0, "too_close_to_tell": 61}}, "PBEsol against r²SCAN": {"on_each_member's_sign": {"agree": 21, "disagree": 1, "too_close_to_tell": 1}, "on_each_pair's_order": {"agree": 196, "disagree": 0, "too_close_to_tell": 57}, "mean_difference": 0.0339, "mean_absolute_difference_as_percent_of_the_mean_size": 10.8, "mean_absolute_difference_in_changes_between_members_as_percent_of_their_mean_size": 9.5}, "RPBE against r²SCAN": {"on_each_member's_sign": {"agree": 21, "disagree": 0, "too_close_to_tell": 2}, "on_each_pair's_order": {"agree": 199, "disagree": 0, "too_close_to_tell": 54}, "mean_difference": 0.00565, "mean_absolute_difference_as_percent_of_the_mean_size": 12.1, "mean_absolute_difference_in_changes_between_members_as_percent_of_their_mean_size": 11.0}, "optB86b-vdW against r²SCAN": {"on_each_member's_sign": {"agree": 21, "disagree": 0, "too_close_to_tell": 2}, "on_each_pair's_order": {"agree": 197, "disagree": 0, "too_close_to_tell": 56}, "mean_difference": 0.033, "mean_absolute_difference_as_percent_of_the_mean_size": 11.3, "mean_absolute_difference_in_changes_between_members_as_percent_of_their_mean_size": 9.6}}}]}